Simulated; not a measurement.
{"formula": "SrCa2SnTe4", "space_group": "P2/m", "property": "band gap", "method": {"name": "HSE06, without phonons or spin–orbit coupling, but for the values that name the coupling", "program": "dft", "known_error": "In our tests on 150 semiconductors to which it gave 1 to 4 eV, HSE06 missed the measured gap by 0.3 eV on average, and was up to about 1 eV too narrow in ionic ones."}, "notes": ["The change that spin–orbit coupling makes to the gap is from HSE06 made self-consistent with it.", "In our tests on 16 gaps under 4 eV, HSE06 with the coupling was 0.2 eV narrower than measured on average, and it can be 1 eV narrower in an ionic crystal.", "Coordinates of k are in the reciprocal axes of the conventional cell."], "values": {"band_gap_eV": 2.26, "gap_type": "indirect, but nearly direct", "valence_top_at": "zone-boundary point k = (0, 0, 0.5)", "conduction_bottom_at": "zone-boundary point k = (0.5, 0, 0)", "least_direct_gap_eV": 2.28, "least_direct_gap_at": "zone-boundary point k = (0, 0, 0.5)", "band_gap_with_spin_orbit_eV": 2.14, "least_direct_gap_with_spin_orbit_eV": 2.16}, "structure": {"cell": {"a": 7.885, "b": 4.548, "c": 7.912, "beta": 109.41}, "sites": [["Sr", "1a", 0, 0, 0], ["Ca", "1f", 0, 0.5, 0.5], ["Ca", "1g", 0.5, 0, 0.5], ["Sn", "1e", 0.5, 0.5, 0], ["Te", "2m", 0.2536, 0, 0.7444], ["Te", "2n", 0.2584, 0.5, 0.2593]], "relaxed_in": "r²SCAN+rVV10", "starting_structure": "a calculated one from the Alexandria database"}, "ground_state": {"method": "r²SCAN+rVV10", "program": "dft", "energy_above_hull_meV_per_atom": 35, "band_gap_eV": 1.96, "band_gap_with_spin_orbit_eV": 1.89, "magnetic_order": "none"}, "run_times": {"this_property": ["HSE06 single point with band energies, 2 runs (8 atoms): 12 s (18 k-points, bands at 2 k-points) and 22 s (45 k-points, bands at 7 k-points) on 16 vCPUs (AMD EPYC).", "HSE06+SOC single point with band energies (8 atoms, 18 k-points, bands at 2 k-points): 59 s on 16 vCPUs (AMD EPYC).", "Together these used 25 vCPU-minutes."]}}